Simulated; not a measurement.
{"formula": "AuInI4", "space_group": "I-4", "property": "refractive index and optical absorption", "method": {"name": "r²SCAN+rVV10 by independent particles, moved to HSE06's gap, without excitons, local fields, phonons or spin–orbit coupling", "program": "dft", "known_error": "In our tests on 54 crystals with direct gaps over 1.2 eV, it missed the refractive index measured below the gap by 3% on average, while Abbe numbers were about a quarter too high, and absorption near the edge was often only half the measured."}, "notes": ["The onsets share the error of HSE06's gap. In our tests on 31 oxides and halides of Zn, Cd, Ga, In, Ge, Sn or Sb, HSE06's gap was nearly always narrower than the measured one, by 0.55 eV on average.", "The remaining notes are on the crystal's structure and ground state.", "In our tests on compounds of Rh, Ir, Pd, Pt or Au with oxygen or a halogen, the gap in r²SCAN+rVV10 was typically 30 to 50% narrower than HSE06's, which may itself be too wide.", "With spin–orbit coupling a gap in r²SCAN+rVV10 is usually too narrow, so it needn't be nearer the real one than the gap without."], "caution": "Some of these results are doubtful; see the notes after them.", "values": {"refractive_index_at_long_wavelengths": 2.28, "electronic_permittivity": 5.19, "refractive_index_at_589_nm": 2.48, "refractive_index_at_589_nm_by_polarisation": {"across c": 2.47, "along c": 2.49}, "birefringence_at_long_wavelengths": 0.004, "birefringence_at_589_nm": 0.016, "abbe_number": null, "onset_of_direct_absorption_at_1_per_μm_eV": 2.41, "onset_above_band_gap_eV": 0.03, "onset_of_direct_absorption_at_10_per_μm_eV": 2.94, "direct_absorption_at_589_nm_per_μm": 0, "efficiency_of_an_ideal_solar_cell_0.5_μm_thick_by_direct_absorption_percent": 14.1}, "structure": {"cell": {"a": 6.203, "c": 12.136}, "sites": [["Au", "2a", 0, 0, 0], ["In", "2c", 0, 0.5, 0.25], ["I", "8g", 0.2762, 0.2574, 0.1236]], "relaxed_in": "r²SCAN+rVV10", "starting_structure": "a calculated one, made by putting other elements into a structure from the Materials Project or the Crystallography Open Database and relaxing it with the learned potential PET-OMat"}, "ground_state": {"method": "r²SCAN+rVV10", "program": "dft", "energy_above_hull_meV_per_atom": 55, "magnetic_order": "none"}, "notes_on_the_results": {"notes": ["Every transition is moved up by 0.60 eV, which makes the least direct gap 2.38 eV, as in HSE06. That is also its band gap.", "The transition across r²SCAN+rVV10's least direct gap, at Γ, is allowed: its Kane energy 2|p|²/m is 3.44 eV, as a mean over polarisations (3.3 across c and 3.7 along c). That is summed over the 3 transitions within about 0.03 eV of the lowest.", "The polarisations' onsets lie close together: their spread, from where one reaches 1 per μm to where all do, is 0.02 eV.", "Up to 9 eV, the mean ε₂, smoothed by 0.1 eV, has peaks of 2.9 at 3.1 eV, 6.4 at 4.3 eV, 5.0 at 5.6 eV and 7.4 at 7.2 eV.", "The mean index rises by 0.2392 from 656 to 486 nm, for an Abbe number of 6.2, which doesn't count, since the crystal absorbs at or near those wavelengths.", "Sunlight (AM1.5G) offers 7.8 mA/cm² above the band gap of 2.38 eV, of which a film 500 nm thick on a mirror, with no reflection at its front, absorbs 7.4. With only the radiative loss of a perfect absorber with that gap, a film's efficiency would be 14.1%.", "Spin–orbit coupling, which is left out, narrows the least direct gap by 0.31 eV, and may move the onsets by as much. The absorption at 589 nm could then be much stronger. A solar cell's efficiency could be far from this one."]}, "run_times": {"this_property": ["HSE06 single point with band energies (6 atoms, 4×4×4 k-mesh, bands at 2 k-points): 36 s on 16 vCPUs (AMD EPYC).", "r²SCAN+rVV10 single point with independent-particle optics (6 atoms, 75 k-points, 90 bands, k·p interpolation between the k-points): 21 s on 4 vCPUs (AMD EPYC).", "r²SCAN+rVV10 single point with independent-particle optics (6 atoms, 75 k-points, 1 k-point for the optics, 14 empty bands): 24 s on 4 vCPUs (AMD EPYC).", "Together these used 13 vCPU-minutes."]}}